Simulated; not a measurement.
{"formula": "TlBiMnF6", "space_group": "P-31c", "property": "effective masses", "method": {"name": "r²SCAN+U without spin–orbit coupling or phonons, as the bare bands' conductivity masses, averaged over each edge's carriers at 300 K", "program": "The DFT code and BoltzTraP2 26.3.1"}, "notes": ["A carrier's mass is the harmonic mean over directions.", "The distance to the next band is the least at one k-point, among the states within 0.1 eV of the edge.", "A density-of-states mass is that of one band with both spins which would hold as many carriers.", "Spin–orbit coupling on its heavy atoms can change the masses markedly.", "The moments are held in their order, which a real crystal may have lost at 300 K. Another order, even of nearly the same energy, can halve or double a heavy mass.", "These masses can depend strongly on the U, and with the same U two codes differed by a quarter in one of our tests. Real carriers in such a crystal may hop as small polarons, which are left out.", "Coordinates of k are in the reciprocal axes of the conventional cell.", "The remaining notes are on the crystal's structure and ground state.", "In our tests on five chlorides and bromides, the gap in r²SCAN with a U was up to 1.5 eV too narrow. We have tested no fluoride, whose gap may be several eV too narrow.", "With spin–orbit coupling a gap in r²SCAN+U is usually too narrow, so it needn't be nearer the real one than the gap without.", "r²SCAN+U can choose the wrong magnetic order, or give one to a crystal that really has none."], "caution": "Some of these results are doubtful; see the notes after them.", "structure": {"cell": {"a": 6.008, "c": 11.139}, "sites": [["Tl", "2b", 0, 0, 0], ["Bi", "2c", "1/3", "2/3", 0.25], ["Mn", "2d", "2/3", "1/3", 0.25], ["F", "12i", 0.0179, 0.3878, 0.6473]], "relaxed_in": "r²SCAN+U (U = 1.7 eV on Mn)", "starting_structure": "a calculated one from the Alexandria database"}, "values": {"electron_mass_mₑ": 2.7, "electron_masses_by_direction_mₑ": {"in the ab plane": 2.8, "along c": 2.4}, "electron_density_of_states_mass_mₑ": 5.0, "effective_density_of_conduction_states_at_300_K_per_cm3": 2.8e+20, "conduction_bottom_at": "M", "distance_to_the_next_conduction_band_of_its_spin_eV": 0.0, "distance_to_the_conduction_bottom_of_the_other_spin_eV": 0.04, "hole_mass_mₑ": 5.5, "hole_masses_by_direction_mₑ": {"in the ab plane": 5.7, "along c": 5.1}, "hole_density_of_states_mass_mₑ": 4.2, "effective_density_of_valence_states_at_300_K_per_cm3": 2.1e+20, "valence_top_at": "near k = (0.66, −0.33, 0.45)", "distance_to_the_next_valence_band_of_its_spin_eV": 0.0, "distance_to_the_valence_top_of_the_other_spin_eV": 1.01}, "ground_state": {"method": "r²SCAN+U", "program": "dft", "energy_above_hull_meV_per_atom": 94, "magnetic_order": "ferromagnetic", "kind_of_order_is_decided_in_this_method": false}, "notes_on_the_results": {"notes": ["The remaining notes are on the crystal's structure and ground state.", "The magnetic order is undecided, since the lowest states are too close to rank with confidence.", "The gap depends on the order: in r²SCAN+U and on the same k-points, another state, with opposed spins and no net moment, has a gap that is 0.15 eV wider."], "on_the_method": {"known_error": "We have no test on magnets or on bands as narrow as its holes', whose masses depend strongly on the functional and the U, and whose real carriers often hop as small polarons."}}, "run_times": {"this_property": ["r²SCAN+U single point with band energies, 6 runs (18 atoms, 144 k-points, spin-polarised): from 16 s (bands at 1 k-point) to 87 s (bands at 320 k-points) on 16 vCPUs (Intel Xeon), summing to 4.5 min.", "BoltzTraP2, band interpolation and Boltzmann transport (18 atoms, 11 bands, 427 irreducible k-points): 6 s on 4 vCPUs (AMD EPYC).", "Together these used 73 vCPU-minutes."]}}